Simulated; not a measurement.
{"formula": "NaCaPuF6", "space_group": "P3", "property": "Bader charges", "method": {"name": "r²SCAN+U (U = 1 eV on Pu), with Bader's analysis of the density", "program": "our DFT code", "known_error": "In our tests on over 100 crystals, our DFT code's and VASP's mean charges of an element differed by 0.01 e in the median, and by about 0.3 e at most, in perchlorates, where our DFT code's match a calculation with all the electrons."}, "notes": ["A Bader charge is not an oxidation state: in a salt it's usually smaller, and in an alloy it also counts how the atoms share the space.", "Our own script averages the atoms' charges, and gives any maximum of the density on a bond between two like atoms of a non-metal or metalloid to those atoms.", "The values leave out spin–orbit coupling.", "The remaining notes are on the crystal's structure and ground state.", "With spin–orbit coupling a gap in r²SCAN+U is usually too narrow, so it needn't be nearer the real one than the gap without.", "r²SCAN+U can choose the wrong magnetic order, or give one to a crystal that really has none."], "caution": "The crystal's structure or ground state is in some doubt; see the notes after the results.", "values": {"mean_charges_e": {"Na": 0.91, "Ca": 1.7, "Pu": 2.34, "F": -0.82}, "mean_basin_volumes_Å3": {"Na": 8.5, "Ca": 11.2, "Pu": 16.5, "F": 13.4}}, "structure": {"cell": {"a": 6.034, "c": 3.708}, "sites": [["Na", "1a", 0, 0, 0], ["Ca", "1b", "1/3", "2/3", 0.2383], ["Pu", "1c", "2/3", "1/3", 0.7226], ["F", "3d", 0.0839, 0.6986, 0.734], ["F", "3d", 0.3902, 0.0826, 0.225]], "relaxed_in": "r²SCAN+U (U = 1 eV on Pu)", "starting_structure": "a calculated one, made by putting other elements into a structure from the Materials Project or the Crystallography Open Database and relaxing it with the learned potential PET-OMat"}, "ground_state": {"method": "r²SCAN+U", "program": "our DFT code", "energy_above_hull_meV_per_atom": 5, "magnetic_order": "antiferromagnetic"}, "notes_on_the_results": {"notes": ["The remaining notes are on the crystal's structure and ground state.", "The ground state's moments on plutonium are the spins alone, without the orbital moments that spin–orbit coupling brings. The real moments on plutonium, and their order, may be quite different, or they may vanish.", "An order of the f orbitals strains the crystal by up to 0.3% and shifts atoms by up to 0.02 Å, which is averaged out in the structure that is given."]}, "run_times": {"this_property": ["Our DFT code, r²SCAN+U single point with Bader charges (18 atoms, 162 k-points, spin-polarised): 37 s on 16 vCPUs (AMD EPYC)."]}}